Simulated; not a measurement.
{"formula": "AlSb2S4Cl", "space_group": "C2/m", "property": "Bader charges", "method": {"name": "r²SCAN+rVV10, with Bader's analysis of the density", "program": "our DFT code", "known_error": "In our tests on over 100 crystals, our DFT code's and VASP's mean charges of an element differed by 0.01 e in the median, and by about 0.3 e at most, in perchlorates, where our DFT code's match a calculation with all the electrons."}, "notes": ["Sites are numbered by element in the order of the structure's list, and are given only where an element's atoms differ by 0.05 e or more.", "A Bader charge is not an oxidation state: in a salt it's usually smaller, and in an alloy it also counts how the atoms share the space.", "Our own script averages the atoms' charges, and gives any maximum of the density on a bond between two like atoms of a non-metal or metalloid to those atoms.", "The values leave out spin–orbit coupling.", "The remaining notes are on the crystal's structure and ground state.", "The gap in r²SCAN+rVV10 is typically 20 to 30% too narrow, by our tests."], "structure": {"cell": {"a": 19.857, "b": 3.713, "c": 11.397, "beta": 120.03}, "sites": [["Al", "4i", 0.1698, 0, 0.4436], ["Sb", "4i", 0.2032, 0, 0.098], ["Sb", "4i", 0.46, 0, 0.2359], ["S", "4i", 0.0487, 0, 0.2366], ["S", "4i", 0.1791, 0, 0.862], ["S", "4i", 0.2891, 0, 0.6424], ["S", "4i", 0.4061, 0, 0.9871], ["Cl", "4i", 0.3787, 0, 0.4653]], "relaxed_in": "r²SCAN+rVV10", "starting_structure": "a calculated one from the Open Quantum Materials Database"}, "values": {"mean_charges_e": {"Al": 2.37, "Sb": 1.3, "S": -1.03, "Cl": -0.84}, "charges_of_unlike_sites_e": {"S1": -0.98, "S2": -0.89, "S3": -1.49, "S4": -0.77}, "mean_basin_volumes_Å3": {"Al": 4.8, "Sb": 22.0, "S": 25.4, "Cl": 30.0}}, "ground_state": {"method": "r²SCAN+rVV10", "program": "our DFT code", "energy_above_hull_meV_per_atom": 23, "magnetic_order": "none"}, "run_times": {"this_property": ["Our DFT code, r²SCAN+rVV10 single point with Bader charges (16 atoms, 120 k-points): 25 s on 16 vCPUs (Intel Xeon)."]}}